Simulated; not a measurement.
{"formula": "La2MnO6", "space_group": "C2/c", "property": "relaxed structure and formation energy", "method": {"name": "r²SCAN+U (U = 1.7 eV on Mn)", "program": "dft", "known_error": "On oxides and halides with a U in our tests, it missed measured formation enthalpies by 0.03 eV per atom and volumes by 1% on average. Its competing phases and elements may have used any of our builds. Put on one zero, their energies agreed within 0.13 meV per atom in nine of ten, but about one magnetic run in fifty ended in another state."}, "notes": ["A learned potential took the relaxation's first steps, and DFT finished it. No distortion of lower symmetry was looked for, except any that an order of spins or orbitals brings, so the crystal may be unstable against one.", "The hull is built from a list of measured and predicted phases of these elements, in the same method. Most of those were relaxed by a learned potential and then loosely by DFT, which in a few left the potential's cell as it was.", "The energies of the metals with a U, and of O₂, F₂ and Cl₂, each have a shift that is fitted to measured formation enthalpies.", "A label such as O1 counts that element's sites, in the structure's order.", "The formation energy is relative to double hcp La, Mn's fitted energy and O₂'s fitted energy.", "Our list of phases has no other structure of this formula, so none was compared.", "Its gap is called direct or indirect in the zone of the magnetic cell, which is twice as large as the crystal's primitive cell and folds its bands.", "In our tests on oxides, the gap in r²SCAN with a U missed measured ones by 0.5 eV on average, and was about as often too wide as too narrow.", "r²SCAN+U can choose the wrong magnetic order, or give one to a crystal that really has none."], "caution": "Some of these results are doubtful; see the notes after them.", "structure": {"cell": {"a": 14.524, "b": 4.365, "c": 8.439, "beta": 107.08}, "sites": [["La", "8f", 0.1689, 0.0073, 0.0844], ["Mn", "4e", 0, 0.4609, 0.25], ["O", "8f", 0.0012, 0.2366, 0.4067], ["O", "8f", 0.096, 0.3225, 0.7965], ["O", "8f", 0.2439, 0.4818, 0.622]], "relaxed_in": "r²SCAN+U (U = 1.7 eV on Mn)", "before_relaxation": {"source": "a guess, made by putting other elements into another crystal's structure, and relaxing or resizing it with learned potentials", "space_group": "C2/c", "cell": {"a": 14.382, "b": 4.38, "c": 8.433, "beta": 107.34}, "sites": [["La", "8f", 0.1685, 0.0094, 0.084], ["Mn", "4e", 0, 0.4583, 0.25], ["O", "8f", 0.0016, 0.2324, 0.4081], ["O", "8f", 0.0986, 0.3301, 0.7974], ["O", "8f", 0.2436, 0.479, 0.6219]]}}, "values": {"formation_energy_eV_per_atom": -2.729, "energy_above_hull_meV_per_atom": 87, "band_gap_eV": 0.55, "gap_is_direct": false, "least_direct_gap_eV": 0.57, "density_g_per_cm3": 5.57, "volume_Å3_per_atom": 14.21, "magnetic_order": "antiferromagnetic", "kind_of_order_is_decided_in_this_method": false, "net_moment_μB_per_formula_unit": 0.0, "dimensions_of_bonding": 3, "is_polar": false, "nearest_neighbours_Å": {"Mn–O": 1.63, "La–O": 2.38}, "neighbours": {"La": "8 O at 2.38 to 2.74 Å [1 more O at 3.35 Å]", "Mn": "4 O (2 at 1.63 and 2 at 1.64 Å) [MnO₄ tetrahedron]", "O1": "1 Mn at 1.64 Å and 2 La at 2.68 and 2.69 Å", "O2": "1 Mn at 1.63 Å and 2 La at 2.72 and 2.74 Å", "O3": "4 La at 2.38 to 2.46 Å"}, "shortest_distances_of_other_pairs_Å": {"La–Mn": 3.73, "La–La": 3.75}, "lowest_mixture_of_other_formulas": [{"formula": "La4Mn3O12", "space_group": "C2/m", "share_of_atoms": 0.704, "formation_energy_eV_per_atom": -2.978, "structure_is_from": "our own calculations"}, {"formula": "La2O2(O2)", "space_group": "C2/m", "share_of_atoms": 0.222, "formation_energy_eV_per_atom": -3.24, "structure_is_by_analogy": true}, {"formula": "O2", "share_of_atoms": 0.074}], "energy_above_that_mixture_meV_per_atom": 87}, "notes_on_the_results": {"notes": ["The lowest orders that were compared lie within 1 meV per magnetic atom of each other, so in this method the crystal would order only below about 10 K, if at all, unless other pairs of spins couple more strongly.", "Through its 8 O, La shares edges with 7 La, and corners with 2 La and 4 Mn. Through its 4 O, Mn shares corners with 8 La.", "The relaxed crystal is itself among the listed phases, one built by analogy with a form of La₂CrO₆.", "The magnetic order is undecided, since the lowest states are too close to rank with confidence.", "The gap depends on the order: in r²SCAN+U and on the same k-points, another state, with a net moment of 1.0 μB per formula unit, has a gap that is 0.41 eV narrower.", "Occupations of the d shells' natural orbitals, out of 1 for each spin, with U = 1.7 eV on Mn: Mn, majority 0.99, 0.57, 0.53, 0.51, 0.48 and minority 0.46, 0.45, 0.44, 0.41, 0.31.", "The electrons with a U may settle in several states, and this is the lowest that a search found in this cell."]}, "run_times": {"relaxation_and_ground_state": ["The learned potential PET-OMat, first guess at the structure, which DFT may not use (18 atoms): 11 s on 4 vCPUs (Intel Xeon).", "r²SCAN+U single point, 3 runs (18 atoms): from 15 s (80 k-points, light settings) to 25 s (36 k-points, spin-polarised) on 4 vCPUs (AMD EPYC), summing to 57 s.", "r²SCAN+U single point, 22 runs (spin-polarised): from 9 s (36 atoms, 12 k-points, light settings) to 33 s (36 atoms, 72 k-points) on 16 vCPUs (AMD EPYC), summing to 6.4 min.", "r²SCAN+U search for the lowest filling of the orbitals (18 atoms, 12 k-points, spin-polarised, light settings): 2.4 min on 4 vCPUs (AMD EPYC).", "r²SCAN+U search for the lowest filling of the orbitals (36 atoms, 8 k-points, spin-polarised, light settings): 13 s on 16 vCPUs (AMD EPYC).", "r²SCAN+U relaxation (18 atoms, 80 k-points, spin-polarised, 6 steps): 22 s on 16 vCPUs (AMD EPYC).", "r²SCAN+U single point with band energies, 3 runs (36 atoms, 72 k-points, spin-polarised): from 39 s (bands at 15 k-points) to 2.5 min (bands at 161 k-points) on 16 vCPUs (AMD EPYC), summing to 4.0 min.", "Together these used 3.2 vCPU-hours."]}}